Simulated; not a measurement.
{"formula": "CdSe", "space_group": "P6_3mc", "property": "a dopant's or impurity's charge states, levels and formation energy", "of": {"defect": "interstitial Na"}, "series": ["Guests between the atoms in CdSe (P6_3mc)", "Na between the atoms in different crystals"], "results": {"r²SCAN+rVV10": {"method": {"name": "r²SCAN+rVV10 supercell at one k-point, searched from several starting structures in PBEsol, corrected for its size, and set against HSE06's band edges, with the energies of the states that are stable or nearly so from a larger supercell of 96 atoms at four k-points", "program": "VASP 6.6.1 for the supercells and the alignment of the band edges, and our DFT code for the host's permittivities, gap in HSE06 and competing phases, with our own scripts for the search, the relaxations and the size correction", "known_error": "As it's run here, against 10 measured levels of interstitials (all in Si or Ge), this method was 0.08 eV off on average, or 7% of the gap (18% at worst), where guessing mid-gap is 27% off. Any that it didn't find in the gap (2) count as at its edge. That passed our mark. The tests of the method as it's run here weren't blind: the calculation, and our rules for which values count, were refined after results on those cases had been seen, though nothing was fitted to them. Formation energies were checked only for 8 interstitial 3d metals in Si, and were 0.43 eV (16%) from measured ones on average, and mostly too low.", "formation_energies": "They are VASP's, all raised by 0.01 eV, which is our DFT code's difference from it on single points at a charge of +1, each with its own elements. That is because VASP's PAW files here are lighter."}, "values": {"host_band_gap_in_HSE06_eV": 1.58, "stable_charges": [1, 0], "transition_levels": [{"charges": "+1/0", "rests_on": "a hydrogen-like model with r²SCAN's band mass", "above_valence_band_eV": 1.57, "below_conduction_band_eV": 0.02, "kind": "shallow donor"}], "formation_energy_with_fermi_level_at_valence_band_top_eV": {"+1": -1.06, "0": 0.5}, "formation_energy_with_fermi_level_in_mid_gap_eV": -0.27, "growth_for_these_energies": {"favours_the_defect": "most", "chemical_potentials_from_elements_at_0_K_eV": {"Na": -1.27}, "in_equilibrium_with": ["elemental Cd", "solid Na₄Cd₃Se₅ from the Materials Project"]}}, "bader_charges": {"method": "Bader's partition of r²SCAN+rVV10's density in our DFT code, on VASP's structures and spins, in units of e. They are usually much smaller than formal charges.", "by_the_cell's_charge": {"+1": {"guest": 0.84, "nearest_neighbours": [{"element": "Cd", "count": 6, "mean_charge": 0.8, "in_the_perfect_crystal": 0.82}, {"element": "Se", "count": 6, "mean_charge": -0.87, "in_the_perfect_crystal": -0.82}]}}}, "second_code": {"method": "Our DFT code repeated the stable states in r²SCAN+rVV10 as single points on VASP's structures and spins, with its own PAW files and its own energies of the elements. It then searched each for a lower electronic state, with the spin free and the atoms held. The structures, the band edges, any change in a larger supercell and any hydrogen-like estimate are taken from the first calculation, so those aren't checked.", "formation_energy_from_the_elements_in_mid_gap": {"VASP_eV": -1.55, "dft_eV": -1.54, "difference_as_percent": 0.5}, "search_by_charge": {"+1": "It found no state more than 0.05 eV lower."}}}, "HSE06": {"method": {"name": "HSE06 supercell at one k-point, with the atoms relaxed from where r²SCAN+rVV10 left them after a search in PBEsol, and corrected for its size, with r²SCAN+rVV10's changes of energy in a larger supercell of 96 atoms at four k-points", "program": "Our DFT code, after the semilocal runs in VASP 6.6.1, with our own scripts for the search, the relaxations and the size correction", "known_error": "As it's run here, against 9 measured levels of interstitials (all in Si or Ge), this method was 0.13 eV off on average, or 12% of the gap (28% at worst), where guessing mid-gap is 26% off. Any that it didn't find in the gap (2) count as at its edge. That missed our pass mark, since it lacked over a fifth of the levels. It gave no value for 1 more. The tests of the method as it's run here weren't blind: the calculation, and our rules for which values count, were refined after results on those cases had been seen, though nothing was fitted to them."}, "values": {"host_band_gap_eV": 1.58, "stable_charges": [1, 0], "transition_levels": [{"charges": "+1/0", "rests_on": "a hydrogen-like model with r²SCAN's band mass", "above_valence_band_eV": 1.57, "below_conduction_band_eV": 0.02, "kind": "shallow donor"}]}}, "DD-RSH-CAM": {"method": {"name": "DD-RSH-CAM supercell at one k-point, with the atoms relaxed from where r²SCAN+rVV10 left them after a search in PBEsol, and corrected for its size, with r²SCAN+rVV10's changes of energy in a larger supercell of 96 atoms at four k-points", "program": "Our DFT code, after the semilocal runs in VASP 6.6.1, with our own scripts for the search, the relaxations and the size correction", "known_error": "As it's run here, against 9 measured levels of interstitials (all in Si or Ge), this method was 0.23 eV off on average, or 20% of the gap (54% at worst), and mostly too high, where guessing mid-gap is 26% off. Any that it didn't find in the gap (2) count as at its edge. That missed our pass mark, since it lacked over a fifth of the levels. It gave no value for 1 more. The tests of the method as it's run here weren't blind: the calculation, and our rules for which values count, were refined after results on those cases had been seen, though nothing was fitted to them."}, "values": {"host_band_gap_eV": 2.1, "stable_charges": [1, 0], "transition_levels": [{"charges": "+1/0", "rests_on": "a hydrogen-like model with r²SCAN's band mass", "above_valence_band_eV": 2.09, "below_conduction_band_eV": 0.02, "kind": "shallow donor"}]}}}, "agreement": "The functionals r²SCAN+rVV10, HSE06 and DD-RSH-CAM agree that this defect can turn positive (a donor level), and that it is stable at a charge of +1 and 0. A level counts here however deep it is, and needn't dope the crystal. The one level that can be compared is (+1/0): r²SCAN+rVV10, HSE06 and DD-RSH-CAM make it shallow by the same hydrogen-like model, and differ by 1% of the gap. These results aren't independent: the hybrids start from r²SCAN+rVV10's structures and spins, or from each other's, and try no other charge, and r²SCAN+rVV10 takes HSE06's band edges.", "formation_energy_from_the_elements_in_mid_gap": {"about": "The guest comes from its element at 0 K, and any atom that it replaces returns to its own, so no compound limits their chemical potentials. The Fermi level is in the middle of HSE06's gap, and each method has its own lowest charge there. The elements have r²SCAN's structures and magnetic orders in each method, but for weak moments and moves worth under 0.05 eV, and any change that r²SCAN found in a larger supercell is added in each. Unless it's noted otherwise, the r²SCAN and rev-vdW-DF2 values are VASP's, shifted by our DFT code's difference from it on single points in r²SCAN. The HSE06 value comes from the same code and supercells as its levels, with no dispersion forces. The rev-vdW-DF2 value comes from single points in VASP on r²SCAN's structures and spins, at each charge within 0.5 eV of the lowest in r²SCAN. HSE06's and rev-vdW-DF2's formation energies haven't been checked against measurements.", "r²SCAN+rVV10": {"program": "VASP, shifted towards our DFT code", "charge": 1, "energy_eV": -1.54}, "HSE06": {"program": "our DFT code", "charge": 1, "energy_eV": -1.28, "by_charge_with_fermi_level_at_valence_band_top_eV": {"+1": -2.08}}, "rev-vdW-DF2": {"program": "VASP, shifted towards our DFT code", "charge": 1, "energy_eV": -1.32}, "agreement": {"on_the_sign": "they agree", "spread_eV": 0.26, "spread_as_percent_of_the_mean_size": 19}}, "explaining_quantities": {"about": "These are for the first supercell, and the charges that came out stable, except those whose energy is only an estimate. Each functional relaxes from the last one's structure, and stops once it's predicted to gain under 8 meV more (16 in r²SCAN, after its first step), so distances may be a few hundredths of an Å off its own minimum, or still the last one's. One k-point can split bonds that should be equal, by as much as 6% for a soft centre in a narrow gap, and so a splitting of that size doesn't show a real distortion. A guest's move off its site may be false too. Orbitals are Kohn–Sham ones at the supercell's one k-point, which misses the band edges, and count from that functional's own valence-band top with no correction for the cell's charge, so they aren't transition levels. The nearest atoms needn't all be bonded.", "host_band_edges_on_r²SCAN+rVV10's_structure_with_the_mean_potentials_aligned": {"r²SCAN+rVV10": {"valence_band_top_eV": 0.0, "conduction_band_bottom_eV": 1.07}, "HSE06": {"valence_band_top_eV": -0.29, "conduction_band_bottom_eV": 1.3}}, "host_static_permittivity_in_r²SCAN_principal_values": [9.4, 9.4, 9.9], "r²SCAN+rVV10": {"moments_and_shares": "within VASP's atomic spheres", "by_charge": {"+1": {"no_atom_moved_in_this_functional": true, "nearest_atoms_Å": {"Se": [2.87, 2.87, 2.89, 3.13, 3.13, 3.15], "Cd": [3.0, 3.01, 3.01, 3.47, 3.48, 3.48]}, "largest_move_of_a_host_atom_Å": 0.26, "the_cell's_moment_μB": 0, "highest_filled_orbital": {"eV": -0.23, "percent_on_the_guest": 0}, "lowest_empty_orbital": {"eV": 2.07, "percent_on_the_guest": 0}}}}, "HSE06": {"moments_and_shares": "Hirshfeld's and Voronoi's, in our DFT code", "by_charge": {"+1": {"no_atom_moved_in_this_functional": true, "nearest_atoms_Å": {"Se": [2.87, 2.87, 2.89, 3.13, 3.13, 3.15], "Cd": [3.0, 3.01, 3.01, 3.47, 3.48, 3.48]}, "largest_move_of_a_host_atom_Å": 0.26, "the_cell's_moment_μB": 0, "highest_filled_orbital": {"eV": -0.25, "percent_on_the_guest": 0}, "lowest_empty_orbital": {"eV": 2.6, "percent_on_the_guest": 1}}}}, "DD-RSH-CAM": {"moments_and_shares": "Hirshfeld's and Voronoi's, in our DFT code", "by_charge": {"+1": {"nearest_atoms_Å": {"Se": [2.86, 2.86, 2.87, 3.11, 3.11, 3.13], "Cd": [3.01, 3.01, 3.02, 3.48, 3.49, 3.5]}, "largest_move_of_a_host_atom_Å": 0.28, "the_cell's_moment_μB": 0, "highest_filled_orbital": {"eV": -0.25, "percent_on_the_guest": 0}, "lowest_empty_orbital": {"eV": 3.13, "percent_on_the_guest": 1}}}}}, "structure": {"host": {"relaxed_in": "r²SCAN+rVV10", "relaxed_by": "our DFT code", "cell": {"a": 4.316, "c": 7.043}, "sites": [["Cd", "2b", "1/3", "2/3", 0], ["Se", "2b", "1/3", "2/3", 0.3757]], "starting_structure": "a measured one from the Crystallography Open Database"}, "defect_in_r²SCAN+rVV10": {"supercell_vectors_Å": [[8.633, 0.0, -7.043], [-4.316, 7.476, -7.043], [4.316, 7.476, 7.043]], "the_16_nearest_atoms_from_the_guest_by_charge_Å": {"+1": [["Se", -2.15, 1.24, 1.44], ["Se", 2.16, 1.22, 1.45], ["Se", -0.01, -2.5, 1.45], ["Cd", -2.35, 1.36, -1.27], ["Cd", 2.38, 1.34, -1.25], ["Cd", 0.01, -2.74, -1.25], ["Se", 0.02, 2.42, -1.98], ["Se", -2.1, -1.23, -1.98], ["Se", 2.12, -1.23, -1.98], ["Cd", 0.0, 2.52, 2.38], ["Cd", -2.21, -1.28, 2.37], ["Cd", 2.2, -1.29, 2.38], ["Cd", 0.03, 4.94, -1.14], ["Cd", -4.29, -2.47, -1.14], ["Cd", 4.3, -2.5, -1.14], ["Se", 0.01, 4.99, 1.5]]}}}, "notes": {"on all the methods": ["Charges from +1 to −1 were calculated, in a supercell of 48 atoms whose images lie 11.1 Å apart. There, at one mean-value k-point, away from Γ, VASP relaxed 20 defect structures with PBEsol, and then, with r²SCAN+rVV10, the best at each charge that the defect held. A relaxation stops, often at its first step in the second functional, once it is predicted to gain under 4 meV more in the first or 8 meV in the second (16 after its first step), and that gain is counted. One that runs out of steps may have up to 50 meV left. The size correction (after Kumagai and Oba) uses a static permittivity of 9.4 to 10.0 by axis. Of the structures in PBEsol, 12 began from random places, at a charge of +1. Where PBEsol left other forms near the best there, the lowest few were relaxed in r²SCAN+rVV10 too. That stage found no clearly lower state that is counted.", "Only its likeliest places and some random ones were calculated, so a lower one may have been missed.", "A guest that takes a host atom's site, and leaves that atom between the others, can count as this defect too, but the search often misses such forms. The values aren't compared with those of the two as separate defects, which may cost less.", "Only the nearest neighbours are listed, so longer bonds may be left out.", "Every value leaves out spin–orbit coupling, which in r²SCAN+rVV10 narrows the host's gap by 0.12 eV (11%).", "The host was relaxed with its symmetry kept. On a coarser k-mesh that both codes took, VASP's gap with the supercell's PAW files differs from our DFT code's in HSE06 by −0.005 eV (−0.3%), and in DD-RSH-CAM by +0.011 eV (+0.5%).", "DD-RSH-CAM's share of exact exchange comes from the electronic permittivity in r²SCAN, and wasn't made self-consistent. Fitted to the screening in the random-phase approximation on r²SCAN's bands, its inverse range is 1.19 Å⁻¹.", "The search can still miss a lower structure. In 91 settled defects of a random sample, twelve further random starting structures at each charge that they held lowered the least energy at some Fermi level by over 0.1 eV in 11, in r²SCAN's first supercell. The median of those falls was 0.4 eV (17% of the gap), and the largest 1.9 eV. Counting unstable charges too, 27 of 424 states fell by over 0.1 eV. This record's values include no such further random structures.", "To scale any error here, 0.1 eV is 6.3% of this crystal's gap in HSE06. The tests and other runs of ours that the methods' notes cite mostly used earlier builds of the programs."], "on r²SCAN+rVV10": ["Aligned by the mean electrostatic potential, HSE06's valence-band top lies 0.29 eV below r²SCAN+rVV10's, and its conduction-band bottom 0.22 eV above r²SCAN+rVV10's, whose gap is 1.07 eV with the supercell's settings. Unless it is said below, a deep level stays put while those edges move, so its depth changes by that edge's shift.", "With r²SCAN+rVV10, VASP also relaxed the states that are stable or nearly so in a larger supercell, of 96 atoms whose images lie 14.1 Å apart, and corrected them likewise. That changed their energies by 0.00 eV at +1. In that cell they and the perfect crystal were last relaxed with four k-points in place of one, which by itself changed their energies by up to 0.01 eV. The results include those changes, while the structures are the first cell's. Any other charge takes the change of the nearest one that was repeated. Counting from the valence-band top, the first cell alone gave (+1/0) shallow, about 0.017 eV from the conduction-band bottom by a hydrogen-like model.", "The level (+1/0) is shallow: no deeper state of its electron was found by a search that began in PBEsol, and a hydrogen-like model with a calculated band mass of 0.11 free-electron masses binds it by roughly 0.017 eV.", "At a charge of +1, it has 6 Se at 2.87 to 3.15 Å and 6 Cd at 3.00 to 3.48 Å.", "From its element at 0 K, whatever else that would form, it costs 1.27 eV less.", "With the Fermi level less than 1.06 eV above the valence-band top its energy is below zero, so it would form until it had pushed the Fermi level back.", "The chemical potentials rest on energies at 0 K in r²SCAN+rVV10, by our DFT code, of the elements, the host and any competing phases, each relaxed within its symmetry and searched for lower magnetic states in small cells. Those phases were picked from lists of known and predicted crystals by earlier calculations and learned potentials' estimates, so one may have been missed. Unmeasured cells that seem to be only the host with a little of the guest weren't counted."], "on HSE06": ["Our DFT code then relaxed the perfect cell and two of the defect's structures in HSE06, on the same lattice but without dispersion forces. The perfect cell's atoms hardly moved. The valence-band top and the gap of 1.58 eV are HSE06's by our DFT code for the crystal's own cell, whose atoms were relaxed likewise, but on a k-mesh and with its symmetry kept. That hardly changed the gap.", "At each structure's end our DFT code searched for a lower electronic state, with the net spin free. The atoms were held in that search, so it can miss a state that is lower only once they have moved. For the states that count it found none more than 0.03 eV lower.", "With r²SCAN+rVV10, VASP also relaxed the states that are stable or nearly so in a larger supercell, of 96 atoms whose images lie 14.1 Å apart, and corrected them likewise. That changed their energies by 0.00 eV at +1. In that cell they and the perfect crystal were last relaxed with four k-points in place of one, which by itself changed their energies by up to 0.01 eV. HSE06 wasn't run in that cell, and its energies at those charges are given the same changes. Any other charge takes the change of the nearest one that was repeated.", "As the Fermi level rises through the gap, the defect's charge goes from +1 to 0. (+1/0) is shallow: no deeper state of its electron was found, and a hydrogen-like model with a calculated band mass of 0.11 free-electron masses binds it by roughly 0.017 eV. No negative state was found to be stable in the gap.", "Counting from the valence-band top, the study from r²SCAN+rVV10's energies, in the same gap, has (+1/0) shallow, about 0.017 eV from the conduction-band bottom by a hydrogen-like model.", "At a charge of +1, it has 6 Se at 2.87 to 3.15 Å and 6 Cd at 3.00 to 3.48 Å.", "In HSE06 some of the charge is in a band at a charge of 0, so that state is left out.", "The defect's own relaxation in HSE06 gained 0.00 eV at +1.", "These further numbers aren't settled. A state at a charge of 0 isn't counted, since some of the charge is in a band. If it is counted, then by HSE06's own states, at +1 and 0, (+1/0) lies 0.78 eV inside the conduction band. The energy of so spread an electron depends on the cell. At its one k-point, the perfect crystal's lowest empty level lies 1.09 eV above the conduction-band bottom, and the electron gains up to 0.10 eV by exchange with itself.", "A shallow level's depth isn't the hybrid's own, since the model takes the mass and permittivity that the study in r²SCAN used."], "on DD-RSH-CAM": ["Our DFT code then relaxed the perfect cell and two of the defect's structures in DD-RSH-CAM, on the same lattice but without dispersion forces. The perfect cell's atoms hardly moved. The valence-band top and the gap of 2.10 eV are DD-RSH-CAM's by our DFT code for the crystal's own cell, whose atoms were relaxed likewise, but on a k-mesh and with its symmetry kept. That hardly changed the gap. DD-RSH-CAM's share of exact exchange falls from 100% at short range to 16% at long range, which is the inverse of the crystal's electronic permittivity, and is half way between at 0.4 Å.", "At each structure's end our DFT code searched for a lower electronic state, with the net spin free. The atoms were held in that search, so it can miss a state that is lower only once they have moved. For the states that count it found none more than 0.03 eV lower.", "With r²SCAN+rVV10, VASP also relaxed the states that are stable or nearly so in a larger supercell, of 96 atoms whose images lie 14.1 Å apart, and corrected them likewise. That changed their energies by 0.00 eV at +1. In that cell they and the perfect crystal were last relaxed with four k-points in place of one, which by itself changed their energies by up to 0.01 eV. DD-RSH-CAM wasn't run in that cell, and its energies at those charges are given the same changes. Any other charge takes the change of the nearest one that was repeated.", "As the Fermi level rises through the gap, the defect's charge goes from +1 to 0. (+1/0) is shallow: no deeper state of its electron was found, and a hydrogen-like model with a calculated band mass of 0.11 free-electron masses binds it by roughly 0.017 eV. No negative state was found to be stable in the gap.", "Counting from the valence-band top, the study from r²SCAN+rVV10's energies, in HSE06's gap of 1.6 eV, has (+1/0) shallow, about 0.017 eV from the conduction-band bottom by a hydrogen-like model.", "At a charge of +1, it has 6 Se at 2.86 to 3.13 Å and 4 Cd at 3.01 to 3.48 Å.", "In DD-RSH-CAM some of the charge is in a band at a charge of 0, so that state is left out.", "The defect's own relaxation in DD-RSH-CAM gained 0.01 eV at +1.", "These further numbers aren't settled. A state at a charge of 0 isn't counted, since some of the charge is in a band. If it is counted, then by DD-RSH-CAM's own states, at +1 and 0, (+1/0) lies 0.64 eV inside the conduction band. The energy of so spread an electron depends on the cell. At its one k-point, the perfect crystal's lowest empty level lies 1.10 eV above the conduction-band bottom, and the electron gains up to 0.26 eV by exchange with itself.", "A shallow level's depth isn't the hybrid's own, since the model takes the mass and permittivity that the study in r²SCAN used."]}, "run_times": ["HSE06 single point, with a search for lower states, in our DFT code (48 atoms): 189 s on 8 vCPUs (AMD EPYC).", "HSE06 relaxation, with a search for lower states, in our DFT code, 3 runs (48 to 49 atoms): 92 to 255 s each on 8 vCPUs (AMD EPYC, Intel Xeon).", "HSE06 band edges of the host in our DFT code (4 atoms): 6 s on 16 vCPUs (AMD EPYC).", "HSE06 relaxation of the host's own cell in our DFT code (4 atoms): 55 s on 8 vCPUs (Intel Xeon).", "DD-RSH-CAM single point, with a search for lower states, in our DFT code (48 atoms): 236 s on 8 vCPUs (AMD EPYC).", "DD-RSH-CAM relaxation, with a search for lower states, in our DFT code, 3 runs (48 to 49 atoms): 107 to 383 s each on 8 vCPUs (AMD EPYC, Intel Xeon).", "DD-RSH-CAM band edges of the host in our DFT code (4 atoms): 9 s on 16 vCPUs (AMD EPYC).", "DD-RSH-CAM relaxation of the host's own cell in our DFT code (4 atoms): 51 s on 8 vCPUs (Intel Xeon).", "HSE06 single point of a reference in our DFT code (1 atoms): 14 s on 8 vCPUs (AMD EPYC).", "r²SCAN+rVV10 single point, with a search for lower states, in our DFT code, 2 runs (48 to 49 atoms): 43 to 63 s each on 8 vCPUs (AMD EPYC).", "r²SCAN+rVV10 single point of a reference in our DFT code (1 atoms): 5 s on 8 vCPUs (Intel Xeon)."]}